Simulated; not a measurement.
{"formula": "NaAgC2", "space_group": "P4/mmm", "property": "Bader charges", "method": {"name": "r²SCAN, with Bader's analysis of the density", "program": "our DFT code", "known_error": "In our tests on over 100 crystals, our DFT code's and VASP's mean charges of an element differed by 0.01 e in the median, and by about 0.3 e at most, in perchlorates, where our DFT code's match a calculation with all the electrons."}, "notes": ["A Bader charge is not an oxidation state: in a salt it's usually smaller, and in an alloy it also counts how the atoms share the space.", "Our own script averages the atoms' charges, and gives any maximum of the density on a bond between two like atoms of a non-metal or metalloid to those atoms.", "The remaining notes are on the crystal's structure and ground state.", "In an intermetallic compound, boride, carbide or silicide of a transition metal, the gap in r²SCAN can be too wide as well as too narrow."], "values": {"mean_charges_e": {"Na": 0.87, "Ag": 0.32, "C": -0.59}, "mean_basin_volumes_Å3": {"Na": 9.7, "Ag": 30.3, "C": 16.7}}, "structure": {"cell": {"a": 3.72, "c": 5.311}, "sites": [["Na", "1a", 0, 0, 0], ["Ag", "1d", 0.5, 0.5, 0.5], ["C", "2h", 0.5, 0.5, 0.1166]], "relaxed_in": "r²SCAN", "starting_structure": "a calculated one from the Materials Cloud three-dimensional crystals database, as copied in the data set Massive Atomic Diversity"}, "ground_state": {"method": "r²SCAN", "program": "our DFT code", "energy_above_hull_meV_per_atom": 396, "magnetic_order": "none"}, "run_times": {"this_property": ["Our DFT code, r²SCAN single point with Bader charges (4 atoms, 490 k-points): 5 s on 4 vCPUs (AMD EPYC)."]}}